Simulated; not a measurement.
{"formula": "LaMgZn2Si2", "space_group": "P-3m1", "property": "orbital make-up of the electronic states", "method": {"name": "r²SCAN, with Löwdin's projections of the states", "program": "our DFT code", "known_error": "In our tests on 61 crystals, our DFT code and VASP agreed within 0.05 eV on a centre and 1 point on a share nine times in ten, but another choice of orbitals often changes a share by 10 to 60% of itself, and typically moves a centre by 0.1 eV, or by 0.3 for an early metal's d and 0.7 for a metal's p."}, "notes": ["Our DFT code projects the states on free atoms' orbitals, made orthogonal by Löwdin's method, and our own script averages over energy, so counts and shares are approximate.", "A shell's centre is the mean energy of the middle 80% of its filled states, over all its element's atoms, and its marks are the means around their 10% and 90% points. Its count includes its share of the bonds, so a formally empty shell has one too.", "In our tests against measurement (in arXiv:1505.05245 and arXiv:2007.11150), r²SCAN put the d states of Zn and Cd 1.6 to 3.2 eV too high.", "Energies are from the Fermi level, and states are counted down to −12 eV, or −17 for La 5d, Zn 3d and Si 3p. A shell may have gaps between its marks, so its centre is a mean and needn't be a level. Weight in a distant band can pull a mark far out, and the centre too.", "Densities of states are of both spins, and are converged to about 5%, except beside narrow peaks and in dips. Those at the Fermi level are averaged over about 0.1 eV, so beside a steep edge they take in its tail.", "The rest of the states lies in shells that aren't named, such as most elements' outer s, or in no orbital, as between the atoms. Most metals' empty p shells aren't projected on, so their neighbours' counts and shares take in part of that weight.", "The d shell of La is wide enough to take in part of the neighbours' states, so its weight in the filled states and at the Fermi level can be too high.", "The f shell of La is empty in the free atom, so its count is mixed in from other states, and its weight in the filled states and at the Fermi level depends much on the projection."], "structure": {"cell": {"a": 4.306, "c": 7.138}, "sites": [["La", "1a", 0, 0, 0], ["Mg", "1b", 0, 0, 0.5], ["Zn", "2d", "1/3", "2/3", 0.316], ["Si", "2d", "1/3", "2/3", 0.7212]], "relaxed_in": "r²SCAN", "starting_structure": "a calculated one from the Alexandria database"}, "values": {"filled_shells": {"La 5d": {"electrons_per_atom": 2.5, "centre_eV": -2.78, "lower_mark_eV": -7.6, "upper_mark_eV": -0.7}, "La 4f": {"electrons_per_atom": 0.2, "centre_eV": -1.71, "lower_mark_eV": -5.3, "upper_mark_eV": -0.2}, "Zn 3d": {"electrons_per_atom": 9.9, "centre_eV": -8.14, "lower_mark_eV": -8.5, "upper_mark_eV": -7.8}, "Si 3p": {"electrons_per_atom": 3.7, "centre_eV": -3.17, "lower_mark_eV": -6.5, "upper_mark_eV": -1.1}}, "states_at_the_fermi_level_per_eV_per_atom": 0.3, "mean_states_per_eV_per_atom_in_ranges_from_the_fermi_level": {"−1.5 to 0 eV": 0.29, "−0.3 to 0 eV": 0.27, "0 to 0.3 eV": 0.39, "0 to 1.5 eV": 0.49}, "shares_at_the_fermi_level_percent": {"La 5d": 32, "Si 3p": 23, "La 4f": 6, "Zn 3d": 1, "the rest": 38}, "states_at_the_fermi_level_per_eV_per_atom_of_its_element": {"La 5d": 0.57, "La 4f": 0.1, "Zn 3d": 0.012, "Si 3p": 0.21}}, "ground_state": {"method": "r²SCAN", "program": "our DFT code", "energy_above_hull_meV_per_atom": 67, "magnetic_order": "none"}, "notes_on_the_results": {"notes": ["Within 1.5 eV of the Fermi level the density of states, per eV and atom and averaged over about 0.1 eV, is highest (0.66) at the upper end of that range. Within 1.5 eV of the Fermi level it is lowest (0.19) at −0.70 eV."]}, "run_times": {"this_property": ["Our DFT code, r²SCAN single point with density of states (6 atoms, 500 k-points, 2,916-point k-mesh for the density of states): 10 s on 16 vCPUs (AMD EPYC)."]}}